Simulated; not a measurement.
{"material": "amorphous SiO₂/largely crystalline HfO₂ with an oxide layer of 75% P and 25% Ge", "family": "dipole layers between amorphous silica and largely crystalline hafnia", "design": {"dopant": "P", "codopant": "Ge", "share": 25}, "added_cations_1e14_per_cm2": {"Ge": 1.81, "P": 5.44}, "method": "Learned potentials made this structure. NEP89 quenched the two films, and PET-MAD relaxed them, and then, with every mass set to 25 u, melted the middle of the stack at 5000 K, held it at 3200 K for 4.5 ps, cooled it to 1400 K in 9 ps and then to 100 K, and relaxed it. r²SCAN at 500 eV (PAW, Γ point, dipole correction) then relaxed it for up to 12 steps, towards 0.12 eV/Å. Atoms tagged 0 stayed where the potentials put them, and those tagged 2 moved as one body. The undoped stacks' and crystalline oxides' values were calculated beforehand in the DFT code, with the same PAW files. A threshold shift is the vacuum step of a blank, which is the same stack with a layer of HfO₂, less this stack's. In trials with P alone, no chain of bonds joined the silica to the hafnia in 3 of 16 cells. The shift of such a cell is that of two separate faces with the oxide between them, and not of a bonded gate stack.", "check_against_measurements": "This method missed its check: for six elements, differences between mean shifts were 0.32 V off, where 0.25 was allowed and predicting no change gives 0.44. That supports a large change's direction, and not its size. The other quantities are unchecked. No measured shift was compared for Ge. No measured shift was compared for P.", "limits": "There is no silicon channel, gate metal or fixed charge, and the layer was put at the interface by hand. The potentials have no explicit long-range electrostatics. PET-MAD's energies favour large dipoles more than r²SCAN's do, so it probably exaggerates differences between layers. The slab's free faces can set its gap. The melt's height is fixed by an assumed volume for each oxide, which the added thickness mostly repeats.", "note": "This is one small glass. Its step scatters from glass to glass by 0.6 to 1.2 V, depending on the layer, so only the mean of many is a prediction. A state's shares are as the DFT code divides it among the atoms, and another division would give other shares.", "zero_of_the_shifts": "The blank only adds HfO₂ to HfO₂, which should shift nothing, yet its vacuum step lies 0.26 ± 0.05 V from that of the stack with no layer, for an unknown cause. So the zero of these shifts is unsure by about that much, and those from the blank were mostly more negative than the measured ones. This layer's mean shift is negative from the blank and positive from the stack with no layer, so the calculation doesn't show which way it moves a threshold.", "threshold_shift_of_all_cells_V": {"mean": -0.185, "standard_error": 0.107, "cells": 119, "mean_from_the_stack_with_no_layer": 0.08}, "r2SCAN": {"vacuum_step_hafnia_less_silica_eV": 0.897, "slab_gap_eV": 1.818, "highest_filled_state_shares": {"O": 0.95, "Si": 0.0, "Hf": 0.05, "P": 0.0, "Ge": 0.0}, "lowest_empty_state_shares": {"O": 0.53, "Si": 0.02, "Hf": 0.0, "P": 0.08, "Ge": 0.36}, "threshold_shift_V": -2.468, "largest_force_left_eV_per_angstrom": 1.373, "dopants": {"Ge": {"effective_coordination_number": 4.47, "oxygen_bond_angstrom": 1.794, "share_of_its_oxygens_on_Si": 0.0, "share_of_its_oxygens_on_Hf": 0.56}, "P": {"effective_coordination_number": 3.84, "oxygen_bond_angstrom": 1.541, "share_of_its_oxygens_on_Si": 0.26, "share_of_its_oxygens_on_Hf": 0.39}}, "Si_O_Si_bridges": 45, "oxygens_on_one_Si": 6, "O_O_bonds": 0}, "structure_from_the_learned_potentials": {"cell_angstrom": [10.5, 10.5, 30.0], "elements": "O Si Si O O Si Si O O Si O O O O O O Si Si O O O O O Si O O O O O Si O O Si Si Si O O O O O Si O Si O O Si O Si O O O O O O Si Si Si O Si O Si O O O O O Si Si Si O O O O O O O Hf O O Hf Hf O Hf O Hf O O Hf O O O Hf O O Hf O Hf O O Hf O O O O Hf O O O Hf Hf O O O Hf O Hf O Hf O O O Hf O Hf O Hf O O O Hf O O Hf O O Hf O Hf O O O Hf O O P O O O O O O O O O O O O O O O Ge O Ge O P O P P O P P", "tags": "011101101001001000001100111100000101100011010011010001100011010011011000122121121211212112122221111211222212211222212111211221121211122122112122111111111111111111111111111", "positions_angstrom": [[3.617, 1.126, 7.395], [9.907, 2.33, 11.913], [6.823, 0.459, 11.25], [7.479, 0.612, 9.784], [2.63, 7.328, 5.569], [7.07, 5.565, 11.642], [3.846, 1.018, 11.162], [6.095, 4.151, 5.806], [7.728, 9.893, 12.076], [1.507, 3.139, 6.191], [9.418, 0.23, 6.022], [1.656, 8.309, 9.833], [2.141, 4.634, 5.952], [0.182, 6.115, 6.014], [6.094, 2.923, 10.151], [10.441, 2.784, 5.859], [6.279, 2.517, 5.996], [1.749, 6.162, 6.345], [7.219, 9.412, 6.874], [8.988, 1.961, 7.945], [2.916, 8.644, 16.144], [9.682, 1.112, 12.935], [2.459, 2.173, 5.295], [8.832, 9.543, 6.975], [6.068, 4.414, 12.196], [4.222, 8.308, 11.12], [7.766, 9.149, 16.224], [1.848, 8.114, 12.319], [9.32, 8.074, 6.579], [2.61, 7.685, 8.664], [4.846, 8.746, 6.336], [6.202, 2.205, 7.595], [6.778, 5.261, 6.796], [9.224, 10.074, 12.724], [9.443, 6.507, 6.95], [9.695, 1.697, 10.411], [6.839, 1.784, 12.216], [1.699, 2.822, 7.786], [9.465, 6.393, 8.582], [7.808, 2.2, 5.544], [0.709, 8.252, 11.148], [6.11, 6.668, 10.946], [3.26, 8.761, 6.112], [2.664, 4.153, 10.549], [5.09, 1.649, 5.279], [9.194, 1.832, 6.321], [3.043, 1.434, 9.826], [3.284, 8.905, 12.306], [9.324, 9.931, 8.474], [8.185, 5.278, 10.509], [3.969, 6.852, 8.978], [2.619, 8.9, 7.59], [6.53, 4.688, 8.296], [10.29, 9.489, 11.635], [5.775, 2.919, 11.734], [3.077, 2.262, 8.422], [6.088, 8.315, 7.242], [6.265, 6.781, 6.751], [9.632, 5.845, 10.085], [2.942, 10.46, 11.975], [3.602, 1.123, 5.764], [4.292, 2.336, 12.021], [8.343, 5.433, 6.452], [1.749, 6.509, 7.952], [5.259, 0.201, 10.916], [10.129, 7.064, 11.023], [5.746, 3.326, 8.673], [8.937, 0.911, 9.182], [5.107, 7.527, 10.007], [5.972, 8.356, 8.874], [3.092, 10.142, 5.262], [4.138, 3.494, 8.522], [7.833, 4.011, 14.764], [0.274, 7.835, 22.715], [0.323, 9.587, 24.67], [4.136, 10.021, 19.914], [1.689, 9.585, 23.195], [8.012, 5.797, 12.991], [5.124, 9.727, 17.423], [6.937, 2.578, 23.213], [0.584, 7.867, 20.562], [5.526, 0.833, 22.725], [6.138, 8.051, 17.196], [6.676, 6.064, 17.433], [9.529, 4.329, 24.305], [10.101, 4.939, 14.23], [8.381, 9.582, 24.735], [0.278, 4.524, 20.55], [4.024, 5.725, 20.718], [8.049, 4.328, 22.926], [9.205, 9.38, 14.174], [6.937, 6.079, 23.213], [3.124, 9.583, 24.729], [8.383, 6.082, 24.735], [1.688, 2.584, 23.192], [6.791, 9.815, 21.109], [7.984, 5.949, 19.16], [6.851, 5.736, 20.874], [8.918, 3.531, 12.488], [6.941, 9.58, 23.208], [1.534, 9.605, 21.166], [9.759, 6.414, 20.022], [5.567, 2.578, 24.685], [5.522, 4.328, 22.727], [1.687, 6.085, 23.194], [2.803, 7.835, 22.911], [8.974, 3.957, 20.04], [8.052, 7.83, 22.921], [9.527, 7.831, 24.305], [5.407, 4.352, 20.511], [6.762, 1.058, 19.141], [5.523, 7.824, 22.726], [8.382, 2.578, 24.738], [9.53, 0.832, 24.304], [5.568, 6.077, 24.686], [3.395, 9.254, 18.248], [0.272, 4.334, 22.713], [5.343, 0.822, 20.612], [9.655, 9.314, 20.45], [8.435, 2.331, 17.557], [0.325, 2.584, 24.67], [2.438, 2.502, 18.98], [6.658, 2.65, 21.119], [4.27, 4.332, 24.307], [5.567, 9.581, 24.676], [7.392, 4.237, 16.814], [1.917, 7.841, 19.038], [2.806, 0.833, 22.909], [1.66, 4.43, 19.096], [4.271, 7.831, 24.307], [4.42, 7.498, 18.391], [9.373, 0.635, 15.939], [0.352, 0.595, 20.429], [2.802, 4.337, 22.911], [0.323, 6.082, 24.671], [7.979, 9.891, 19.543], [0.277, 0.838, 22.713], [4.272, 0.831, 24.305], [7.528, 8.062, 18.831], [8.949, 1.361, 20.421], [8.054, 0.831, 22.918], [3.06, 6.097, 19.072], [3.125, 2.584, 24.722], [3.125, 6.085, 24.726], [3.669, 7.881, 15.077], [10.315, 8.76, 16.355], [1.859, 0.602, 19.006], [5.092, 7.514, 15.487], [3.903, 8.838, 13.79], [6.821, 3.856, 18.862], [0.451, 2.184, 17.395], [4.072, 2.448, 20.218], [1.506, 5.396, 12.424], [9.637, 0.252, 18.347], [3.32, 2.858, 17.197], [5.323, 4.029, 16.273], [1.502, 6.108, 21.124], [1.157, 2.546, 20.84], [4.446, 4.503, 18.633], [0.217, 4.663, 10.312], [1.058, 6.533, 13.949], [0.903, 2.972, 11.959], [7.86, 2.554, 19.655], [2.917, 6.678, 14.47], [1.44, 4.345, 11.324], [3.156, 5.4, 16.92], [9.684, 1.406, 17.317], [9.189, 9.495, 15.777], [8.931, 5.094, 17.587], [4.079, 4.209, 17.116], [8.767, 4.564, 13.701]]}, "structure_after_r2SCAN": {"cell_angstrom": [10.5, 10.5, 30.0], "elements": "O Si Si O O Si Si O O Si O O O O O O Si Si O O O O O Si O O O O O Si O O Si Si Si O O O O O Si O Si O O Si O Si O O O O O O Si Si Si O Si O Si O O O O O Si Si Si O O O O O O O Hf O O Hf Hf O Hf O Hf O O Hf O O O Hf O O Hf O Hf O O Hf O O O O Hf O O O Hf Hf O O O Hf O Hf O Hf O O O Hf O Hf O Hf O O O Hf O O Hf O O Hf O Hf O O O Hf O O P O O O O O O O O O O O O O O O Ge O Ge O P O P P O P P", "tags": "011101101001001000001100111100000101100011010011010001100011010011011000122121121211212112122221111211222212211222212111211221121211122122112122111111111111111111111111111", "positions_angstrom": [[3.617, 1.126, 7.395], [10.063, 2.1, 11.808], [6.762, 0.507, 11.132], [7.48, 0.761, 9.724], [2.63, 7.328, 5.569], [7.053, 5.488, 11.632], [3.802, 0.951, 11.164], [6.095, 4.151, 5.806], [7.646, 9.871, 11.852], [1.507, 3.139, 6.191], [9.418, 0.23, 6.022], [1.679, 8.268, 9.824], [2.141, 4.634, 5.952], [0.182, 6.115, 6.014], [6.048, 2.979, 10.177], [10.441, 2.784, 5.859], [6.279, 2.517, 5.996], [1.749, 6.162, 6.345], [7.219, 9.412, 6.874], [8.988, 1.961, 7.945], [3.104, 7.839, 16.122], [9.719, 0.85, 12.781], [2.459, 2.173, 5.295], [8.832, 9.543, 6.975], [6.028, 4.39, 12.242], [4.174, 8.232, 11.12], [8.156, 7.639, 15.372], [1.668, 8.073, 12.314], [9.32, 8.074, 6.579], [2.61, 7.685, 8.664], [4.846, 8.746, 6.336], [6.202, 2.205, 7.595], [6.778, 5.261, 6.796], [9.2, 9.849, 12.316], [9.443, 6.507, 6.95], [9.863, 1.58, 10.302], [6.787, 1.759, 12.181], [1.699, 2.822, 7.786], [9.465, 6.393, 8.582], [7.808, 2.2, 5.544], [0.65, 8.18, 11.035], [6.141, 6.646, 10.946], [3.26, 8.761, 6.112], [2.69, 4.276, 10.539], [5.09, 1.649, 5.279], [9.194, 1.832, 6.321], [2.979, 1.43, 9.85], [3.191, 8.735, 12.317], [9.324, 9.931, 8.474], [8.168, 5.186, 10.498], [3.969, 6.852, 8.978], [2.619, 8.9, 7.59], [6.53, 4.688, 8.296], [10.238, 9.502, 11.107], [5.703, 2.896, 11.752], [3.077, 2.262, 8.422], [6.088, 8.315, 7.242], [6.265, 6.781, 6.751], [9.597, 5.765, 10.039], [3.008, 10.339, 12.064], [3.602, 1.123, 5.764], [4.231, 2.28, 12.023], [8.343, 5.433, 6.452], [1.749, 6.509, 7.952], [5.214, 0.197, 10.792], [10.112, 6.951, 10.997], [5.746, 3.326, 8.673], [8.959, 0.895, 9.138], [5.109, 7.508, 10.004], [5.972, 8.356, 8.874], [3.092, 10.142, 5.262], [4.138, 3.494, 8.522], [8.058, 3.428, 14.404], [0.878, 6.172, 22.157], [0.926, 7.924, 24.112], [4.655, 8.288, 19.88], [2.292, 7.922, 22.637], [8.118, 5.559, 12.969], [5.632, 8.2, 17.343], [7.541, 0.915, 22.655], [1.065, 6.211, 20.058], [6.13, -0.83, 22.167], [6.372, 6.473, 16.769], [6.933, 4.494, 16.936], [10.133, 2.666, 23.747], [10.181, 4.761, 14.225], [8.985, 7.92, 24.177], [0.809, 2.865, 20.014], [4.593, 4.112, 20.107], [8.652, 2.665, 22.368], [9.218, 8.476, 13.233], [7.541, 4.416, 22.655], [3.728, 7.92, 24.171], [8.987, 4.419, 24.177], [2.292, 0.921, 22.634], [7.45, 8.196, 20.511], [8.47, 4.486, 18.641], [7.399, 4.108, 20.324], [9.187, 3.425, 12.26], [7.544, 7.917, 22.65], [2.098, 7.916, 20.605], [10.244, 4.769, 19.52], [6.171, 0.915, 24.127], [6.125, 2.665, 22.169], [2.291, 4.422, 22.636], [3.407, 6.172, 22.353], [9.548, 2.277, 19.397], [8.655, 6.167, 22.363], [10.131, 6.168, 23.747], [5.939, 2.728, 19.992], [7.351, -0.51, 18.555], [6.127, 6.161, 22.168], [8.986, 0.915, 24.18], [10.133, -0.831, 23.746], [6.172, 4.414, 24.128], [3.816, 7.77, 18.228], [0.875, 2.671, 22.155], [5.972, -0.856, 20.101], [10.277, 7.724, 19.686], [8.848, 0.832, 16.698], [0.928, 0.921, 24.112], [3.069, 0.913, 18.487], [7.278, 0.989, 20.59], [4.874, 2.669, 23.749], [6.17, 7.918, 24.118], [7.708, 2.689, 16.391], [2.383, 6.216, 18.53], [3.409, -0.83, 22.351], [2.145, 2.765, 18.514], [4.874, 6.168, 23.749], [4.786, 5.906, 17.857], [9.829, -0.798, 15.1], [0.972, -1.025, 20.004], [3.405, 2.674, 22.353], [0.927, 4.419, 24.113], [8.552, 8.316, 18.889], [0.88, -0.825, 22.155], [4.875, -0.832, 23.747], [7.999, 6.515, 18.126], [9.62, -0.3, 19.652], [8.658, -0.832, 22.36], [3.509, 4.442, 18.553], [3.728, 0.921, 24.164], [3.728, 4.422, 24.168], [3.655, 7.182, 14.911], [10.703, 7.313, 14.845], [2.456, -0.996, 18.511], [5.0, 6.49, 14.996], [3.768, 8.251, 13.742], [7.285, 2.233, 18.361], [0.855, 0.532, 16.762], [4.68, 0.781, 19.702], [1.238, 5.383, 12.273], [9.856, -1.456, 17.353], [3.698, 1.197, 16.556], [5.745, 2.329, 15.687], [2.065, 4.447, 20.515], [1.754, 0.926, 20.29], [4.815, 2.755, 18.044], [0.188, 4.55, 10.182], [0.887, 6.03, 13.869], [1.04, 2.847, 11.831], [8.39, 0.94, 19.151], [2.543, 6.081, 14.373], [1.385, 4.258, 11.179], [3.636, 3.769, 16.237], [10.053, -0.132, 16.603], [9.398, 8.22, 14.801], [9.304, 3.625, 17.038], [4.474, 2.539, 16.51], [8.863, 4.286, 13.524]]}, "run_times": ["melt and quench of 2 cells with the learned potential PET-MAD, 64 runs (171 atoms): 2,592 to 8,457 s each on 4 vCPUs (AMD EPYC, Intel Xeon).", "r²SCAN relaxation, 127 runs (171 atoms): 116 to 1,870 s each on 16 vCPUs (AMD EPYC, Intel Xeon).", "HSE06 single point, 4 runs (171 atoms): 499 to 594 s each on 16 vCPUs (AMD EPYC)."]}